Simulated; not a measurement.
{"material": "amorphous In₂O₃", "defect": "Ni in place of In", "method": "These results are calculated by density functional theory, in the hybrid HSE06 unless a key names another functional. The film is modelled by 6 periodic cells, with no surface, which were chosen from 8 for a low energy and a wide gap. First the learned potential PET-MAD-S 1.6 quenched them from the melt at about 60 K/ps, with springs to keep hot anions from pairing. r²SCAN then aged each by keeping whichever of over 100 local disturbances lowered it, and r²SCAN+rVV10 relaxed it to zero stress. Plain r²SCAN then relaxed its atoms once more. Each site is a random In atom of a cell. The film only relaxes about the defect, and isn't melted or annealed with it, so an impurity that was there during growth may be bonded otherwise. Our plane-wave PAW DFT code relaxed each charge at fixed volume and spin, first in r²SCAN (500 eV) from distorted starts and from the neighbouring charges' structures, and then in HSE06 (450 eV) from the best of those, at the k-point (¼, ¼, ¼), with Γ too for the band edges. Spin–orbit coupling and zero-point motion are left out. Charged cells have Kumagai and Oba's correction, and vertical levels that of Gake et al., both in our own code, with the film's dielectric constants from perturbation theory in r²SCAN, at Γ in one to three of its cells.", "known_error": "In our tests, mostly on vacancies, H and main-group guests in oxides and nitrides, a site's thermodynamic level in HSE06 moved by 0.05 eV in VASP at the same structures (root mean square), by 0.2 in a cell four times as large, and by 0.2 with 60% more starts, which moved a mean of six sites by 0.1. Most hardly moved, and a few by 1 eV or more. Those starts moved HSE06's vertical levels by 0.4 eV, and formation energies in both HSE06 and r²SCAN by 0.2, apart from two sites in Si₃N₄. Where we compared them, HSE06's gaps of such cells lay from about 1.5 eV under measured ones (SiO₂ and AlN) to about 1 over (Nb₂O₅), so whether a level near an edge is in a real film's gap isn't settled.", "check_against_measurements": "In HSE06, eleven vertical levels in amorphous oxides were 0.9 eV from measured absorption, photoemission and detrapping energies (root mean square), which misses our bar of 0.6, though an absorption also has the attraction that these leave out. The error in a change was 1.2 eV, against 2.1 for predicting none. HSE06's thermodynamic levels in two silicate glasses failed against redox potentials in melts: under 80% of pairs were in order, and changes were worse than predicting none. A melt compensates each charge and these cells don't, and the errors follow the defect's charge, by about 1 eV for each unit.", "definitions": "A level is the Fermi level at which two relaxed charges are equal in energy, whatever barrier lies between them. A vertical level keeps the atoms of its first charge, and has no attraction between electron and hole. Each method's edges are its own highest filled and lowest empty levels of the same cell with nothing added. They can be tail states, and they and the film's own traps can lie on the miscoordinated atoms that a fast quench leaves. U is the level at which a charge gains an electron less that at which it loses one. It is given only at sites where every carrier is on or beside the defect, and the spin on the Ni changes in both steps with no bond between anions made or broken, so its mean needn't be the difference of the mean levels. A carrier counts as spread if under about half of it lies in a sphere of 15 atoms' volume. So small a cell can't hold a shallow, hydrogen-like state. A state with no unpaired electron is spin-restricted. Each method has its own state of each charge, which is the lowest that it found, except that one with a spread carrier has to be 0.7 eV lower to count, and one with a carrier trapped elsewhere 0.5 eV. Charges that weren't tried can be lower, as the film itself can trap further carriers. A bond is any contact within 0.45 Å of the covalent radii's sum that no third atom bridges at over 80°. Formation energies have the Fermi level at the method's own valence edge, and exchange atoms with fcc Ni and tetragonal In. They leave out what the glass itself gained, where undoing the defect shows a gain. If the Ni held all the change, its formal valence would be the charge plus 3. An atom's spin or share is that in its Voronoi cell.", "charges_tried": ["+1", "0", "−1", "−2"], "site": "6 of 6", "place_angstrom": [-0.7, 5.95, 6.53], "bonds_of_the_In_that_was_there_in_r2scan": "O at 2.04, O at 2.04, O at 2.11, O at 2.13 Å", "the_host_cells_atoms_by_number_of_bonds_in_r2scan": {"In": {"4": 2, "5": 14, "6": 26}, "O": {"3": 18, "4": 45}}, "structure_before_relaxing_made_from_the_r2scan_host": {"lattice_angstrom": [[11.259, -0.035, -0.654], [-0.027, 11.028, 0.091], [-0.638, 0.089, 11.024]], "positions_angstrom": {"In1": [0.72, 10.88, 9.2], "In2": [7.15, 8.45, 10.65], "In3": [4.49, 6.58, 10.65], "In4": [0.12, 1.04, 3.7], "In5": [6.17, 4.48, 4.5], "In6": [6.63, -0.08, 4.91], "In7": [7.61, 6.42, 7.94], "In8": [10.41, 7.83, 2.29], "In9": [1.18, 4.99, 9.66], "In10": [8.27, 10.17, 2.39], "In11": [10.81, 8.02, 9.07], "In12": [3.63, 9.6, 10.62], "In13": [7.71, 7.74, 4.87], "In14": [8.23, 2.53, 2.06], "In15": [1.79, 7.67, 4.61], "In16": [1.99, 6.27, 1.59], "In17": [2.97, 4.67, 5.1], "In18": [6.49, 0.82, 10.46], "In19": [0.87, 2.53, 6.79], "In20": [9.32, 2.75, 8.66], "In21": [5.06, 8.12, 2.64], "In22": [4.71, 7.29, 5.83], "In23": [1.87, 10.05, 2.02], "In24": [1.62, 2.41, 0.79], "In25": [3.01, 10.61, 6.04], "In26": [4.08, 4.63, 8.11], "In27": [4.63, 3.55, 1.15], "In28": [5.5, 9.62, 8.06], "In29": [9.04, 2.07, 5.19], "In30": [2.17, 7.76, 7.84], "In31": [10.31, 10.77, -0.1], "In32": [6.56, 4.09, 10.12], "In33": [7.63, 5.96, 1.83], "In34": [10.71, 9.65, 5.24], "In35": [3.25, 1.99, 3.69], "In36": [8.71, 10.1, 7.73], "In37": [10.16, 5.12, -0.29], "In38": [6.27, 1.98, 7.12], "In39": [0.11, 4.35, 3.65], "In40": [3.28, 1.84, 8.97], "In41": [5.28, 0.47, 1.94], "O42": [10.8, 5.76, 1.65], "O43": [1.98, 3.65, 8.28], "O44": [2.46, 2.71, 5.44], "O45": [6.4, 7.57, 1.16], "O46": [0.03, 9.66, 11.04], "O47": [4.36, 3.42, 9.99], "O48": [8.71, 8.06, 8.79], "O49": [2.01, 0.73, 7.52], "O50": [0.33, 6.61, 8.25], "O51": [1.97, 5.71, 3.6], "O52": [1.72, 1.25, 10.27], "O53": [8.78, 3.69, 0.42], "O54": [10.75, 9.52, 7.48], "O55": [9.86, 0.67, 8.89], "O56": [3.73, 7.26, 1.06], "O57": [8.85, 0.79, 0.81], "O58": [7.88, 0.71, 6.55], "O59": [6.47, 7.98, 6.83], "O60": [3.58, 1.78, 1.6], "O61": [7.17, 2.28, 9.05], "O62": [5.83, 5.66, 8.89], "O63": [2.01, 9.12, 9.42], "O64": [6.0, 6.63, 4.13], "O65": [10.35, 10.03, 3.13], "O66": [0.6, 0.63, 1.64], "O67": [1.29, 2.82, 2.88], "O68": [7.2, 10.22, 9.25], "O69": [0.07, 6.41, 10.91], "O70": [4.99, 0.82, 3.92], "O71": [8.54, 7.45, 2.99], "O72": [7.96, 0.91, 3.56], "O73": [4.39, 3.87, 3.46], "O74": [1.46, 9.16, 6.14], "O75": [-1.11, 3.02, 7.43], "O76": [10.92, 0.86, 5.14], "O77": [4.58, 0.19, 9.49], "O78": [11.7, 4.45, 5.03], "O79": [3.84, 8.84, 7.1], "O80": [8.66, 9.43, 5.66], "O81": [3.89, 9.91, 1.58], "O82": [-0.4, 3.61, 10.58], "O83": [6.63, 9.36, 3.66], "O84": [3.76, 8.4, 4.26], "O85": [5.19, 0.07, 6.49], "O86": [10.0, 2.68, 3.29], "O87": [10.95, 7.44, 4.43], "O88": [6.58, 10.27, 0.96], "O89": [7.65, 4.31, 3.07], "O90": [8.5, 6.41, -0.04], "O91": [9.36, 9.09, 0.81], "O92": [2.63, 6.5, 6.2], "O93": [7.21, 3.11, 5.65], "O94": [1.22, 8.18, 2.58], "O95": [2.67, 4.4, 0.62], "O96": [8.54, 6.17, 6.06], "O97": [4.43, 2.69, 7.41], "O98": [2.13, 0.1, 3.97], "O99": [5.13, 8.39, 9.74], "O100": [6.36, 2.08, 1.05], "O101": [3.0, 6.17, 9.16], "O102": [8.54, 4.75, 8.85], "O103": [4.83, 5.14, 6.11], "O104": [6.05, 4.98, 0.72], "Ni105": [-0.7, 5.95, 6.53]}}, "gap_in_hse06_ev": 1.91, "gap_in_r2scan_ev": 0.88, "levels": [{"charges": "+1/0", "above_valence_edge_in_hse06_ev": 0.6, "below_conduction_edge_in_hse06_ev": 1.31, "above_valence_edge_in_r2scan_ev": 0.08, "notes_on_hse06": ["Here the spin changes on the atoms beside the Ni, and hardly on the Ni itself."]}, {"charges": "0/−1", "above_valence_edge_in_hse06_ev": 1.53, "below_conduction_edge_in_hse06_ev": 0.38, "above_valence_edge_in_r2scan_ev": 1.16}, {"charges": "−1/−2", "above_valence_edge_in_hse06_ev": null, "below_conduction_edge_in_hse06_ev": null, "notes_on_hse06": ["Here there is no value, as a carrier is spread over the cell at charge −2."]}], "vertical_levels": [{"from_charge": "+1", "to_charge": "0", "above_valence_edge_in_hse06_ev": 1.86, "below_conduction_edge_in_hse06_ev": 0.06}, {"from_charge": "−1", "to_charge": "0", "above_valence_edge_in_hse06_ev": 0.3, "below_conduction_edge_in_hse06_ev": 1.62}], "states_in_hse06": [{"charge": "+1", "unpaired_electrons": 4, "carriers": "on or beside the defect", "lowest_of_the_charges_tried_at_fermi_levels": "below 0.60 eV", "formation_energy_in_r2scan_ev": 2.52, "correction_included_in_hse06_ev": 0.0, "bonds_of_the_added_Ni": "O at 1.78, O at 1.84, O at 1.92, O at 1.92 Å", "atoms_with_most_spin": [{"atom": "Ni105", "spin": 2.11}, {"atom": "O87", "spin": 0.88, "from_the_added_atom_angstrom": 1.9, "bonds": "Ni at 1.92, In at 2.31, In at 2.42 Å"}, {"atom": "O78", "spin": 0.35, "from_the_added_atom_angstrom": 1.8, "bonds": "Ni at 1.78, In at 2.07, In at 2.47 Å"}, {"atom": "O96", "spin": 0.21, "from_the_added_atom_angstrom": 1.8, "bonds": "Ni at 1.84, In at 2.10, In at 2.15 Å"}], "other_minima": [{"uncorrected_energy_over_this_in_hse06_ev": 0.29, "unpaired_electrons": 2}], "unpaired_electrons_tried_in_either_method": [0, 2, 4], "starts": {"HSE06": 2, "r²SCAN": 22}, "largest_force_ev_per_angstrom": 0.013, "relaxed_positions_of_atoms_that_moved_over_0.15_angstrom": {"In8": [10.33, 7.67, 1.78], "In10": [8.32, 10.32, 2.4], "In17": [3.13, 4.72, 5.1], "O42": [11.11, 5.61, 1.56], "O44": [2.25, 2.9, 5.35], "O45": [6.56, 7.53, 1.19], "O53": [8.66, 3.96, 0.56], "O56": [3.79, 7.16, 1.17], "O71": [8.93, 7.1, 3.15], "O78": [11.37, 4.65, 5.15], "O87": [10.89, 7.41, 4.66], "O90": [8.98, 6.69, 0.28], "O91": [9.3, 9.26, 0.82], "O96": [8.74, 6.26, 6.14]}}, {"charge": "0", "unpaired_electrons": 3, "carriers": "on or beside the defect", "lowest_of_the_charges_tried_at_fermi_levels": "above 0.60 eV and below 1.53 eV", "formation_energy_in_r2scan_ev": 2.6, "bonds_of_the_added_Ni": "O at 1.80, O at 1.85, O at 1.92, O at 1.96 Å", "atoms_with_most_spin": [{"atom": "Ni105", "spin": 2.12}, {"atom": "O78", "spin": 0.3, "from_the_added_atom_angstrom": 1.8, "bonds": "Ni at 1.80, In at 2.07, In at 2.46 Å"}, {"atom": "O96", "spin": 0.2, "from_the_added_atom_angstrom": 1.8, "bonds": "Ni at 1.85, In at 2.11, In at 2.14 Å"}, {"atom": "O87", "spin": 0.16, "from_the_added_atom_angstrom": 1.9, "bonds": "Ni at 1.92, In at 2.16, In at 2.29, In at 2.35 Å"}], "unpaired_electrons_tried_in_either_method": [1, 3], "starts": {"HSE06": 1, "r²SCAN": 12}, "largest_force_ev_per_angstrom": 0.032, "relaxed_positions_of_atoms_that_moved_over_0.15_angstrom": {"O44": [2.24, 2.89, 5.35], "O75": [-1.13, 2.79, 7.5], "O78": [11.35, 4.64, 5.15], "O96": [8.79, 6.3, 6.11], "Ni105": [-0.65, 6.16, 6.5]}}, {"charge": "−1", "unpaired_electrons": 2, "carriers": "on or beside the defect", "lowest_of_the_charges_tried_at_fermi_levels": "above 1.53 eV", "formation_energy_in_r2scan_ev": 3.76, "correction_included_in_hse06_ev": 0.17, "bonds_of_the_added_Ni": "O at 1.96, O at 2.01, O at 2.04, O at 2.06 Å", "atoms_with_most_spin": [{"atom": "Ni105", "spin": 1.8}], "unpaired_electrons_tried_in_either_method": [0, 2], "starts": {"HSE06": 1, "r²SCAN": 11}, "largest_force_ev_per_angstrom": 0.012, "relaxed_positions_of_atoms_that_moved_over_0.15_angstrom": {"In17": [2.84, 4.68, 5.2], "O96": [8.71, 6.27, 6.1]}}, {"charge": "−2", "unpaired_electrons": 1, "carriers": "some spread over the cell", "bonds_of_the_added_Ni": "O at 1.96, O at 2.01, O at 2.04, O at 2.06 Å", "atoms_with_most_spin": [{"atom": "Ni105", "spin": 1.79}], "other_minima": [{"uncorrected_energy_over_this_in_hse06_ev": 0.01, "unpaired_electrons": 3}], "unpaired_electrons_tried_in_either_method": [1, 3], "starts": {"HSE06": 4, "r²SCAN": 12}, "largest_force_ev_per_angstrom": 0.011, "relaxed_positions_of_atoms_that_moved_over_0.15_angstrom": {"In17": [2.85, 4.68, 5.19], "O96": [8.71, 6.27, 6.1]}}]}